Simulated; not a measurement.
{"formula": "Sc2Rh4ZnIn", "space_group": "R-3m", "property": "plasma frequency and Fermi velocity", "method": {"name": "r²SCAN", "program": "The DFT code and BoltzTraP2 26.3.1", "known_error": "In our tests on 28 metals, its plasma frequencies missed the measured ones by 13% in the median and were mostly too high, most of all in the magnets Fe and FeSn, at 1.7 and 2.6 times the measured."}, "notes": ["BoltzTraP2 interpolated the bands from 169 irreducible k-points. The sums over the Fermi surface are at 300 K, without spin–orbit coupling. The plasma frequency is Drude's, unscreened. All electrons are taken to have one mean free path λ, which isn't calculated. Correlations that make electrons heavier are left out."], "values": {"plasma_frequency_eV": 4.17, "rms_fermi_velocity_1e5_m_per_s": 5.52, "resistivity_times_mean_free_path_1e-16_ohm_m2": 16.4, "lowest_plasma_frequency_eV": 4.01, "highest_plasma_frequency_eV": 4.25, "resistivity_times_mean_free_path_along_best_axis_1e-16_ohm_m2": 15.9, "resistivity_times_mean_free_path_along_worst_axis_1e-16_ohm_m2": 17.6}, "structure": {"cell": {"a": 4.449, "c": 21.822}, "sites": [["Sc", "6c", 0, 0, 0.2527], ["Rh", "6c", 0, 0, 0.1227], ["Rh", "6c", 0, 0, 0.3731], ["Zn", "3a", 0, 0, 0], ["In", "3b", 0, 0, 0.5]], "relaxed_in": "r²SCAN", "starting_structure": "a calculated one from the Alexandria database"}, "ground_state": {"method": "r²SCAN", "program": "dft", "energy_above_hull_meV_per_atom": 4, "magnetic_order": "none"}, "notes_on_the_results": {"notes": ["The plasma frequency is 4.25 eV in the ab plane and 4.01 along c, with a root mean square of 4.17. On their own k-mesh, these sums have 0.34 states per eV and atom at the Fermi level.", "The resistivity times λ is 15.9 × 10⁻¹⁶ Ω m² in the ab plane and 17.6 along c, with a harmonic mean of 16.4."]}, "run_times": {"this_property": ["r²SCAN single point with band energies, 2 runs (8 atoms, 392 k-points): 14 s (bands at 88 k-points) and 19 s (bands at 169 k-points) on 4 vCPUs (AMD EPYC).", "r²SCAN single point with band energies (8 atoms, 392 k-points, bands at 320 k-points): 16 s on 16 vCPUs (AMD EPYC).", "BoltzTraP2, band interpolation and Boltzmann transport, 2 runs (8 atoms, 4 bands): 7 s (88 irreducible k-points) and 7 s (169 irreducible k-points) on 4 vCPUs (AMD EPYC).", "Together these used 7.4 vCPU-minutes."]}}